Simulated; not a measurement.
{"series": "The size of Cr on a site of Ta in metals", "what_changes": "the host", "about": "These values are gathered from the members' own records, and the series may have further members that aren't given here. A pair of members is compared in the methods that have both. The methods disagree on it if two put it in opposite orders, each by more than any stated margin, and it's otherwise too close to tell if one is within that margin. Signs are counted likewise. A percentage is null where the mean size is within the margin. Agreement between methods doesn't show that they're right.", "quantities": [{"quantity": "the relaxation volume, in Å³", "methods_and_checks": ["Plane-wave PAW DFT, from supercells' stresses, with each method on its own lattice. On about 4×4×4 k-points the main method (PBEsol, or RPBE in Fe, Co and Ni) missed 63 measured volumes of solutes and vacancies in elemental metals by just over 25% of their mean size on average, with every clear sign right, which narrowly fails a mark that was set beforehand. It was worst in iron and for both vacancies that were checked, whose contractions came out about twice the measured ones. No compound was checked. The series' departures from straight lines depend on the k-mesh, and are unsure."], "members": [{"member": "WC-type TaN", "PBEsol": -4.8, "r²SCAN": -4.7, "RPBE": -4.7}, {"member": "rock-salt TaC", "PBEsol": -3.5, "r²SCAN": -2.6, "RPBE": -3.1}], "agreement": {"margin": 0.7, "all methods": {"on_each_member's_sign": {"agree": 2, "disagree": 0}, "on_each_pair's_order": {"agree": 1, "disagree": 0}}, "r²SCAN against PBEsol": {"on_each_member's_sign": {"agree": 2, "disagree": 0}, "on_each_pair's_order": {"agree": 1, "disagree": 0}, "mean_difference": 0.5, "mean_absolute_difference_as_percent_of_the_mean_size": 12.0, "mean_absolute_difference_in_changes_between_members_as_percent_of_their_mean_size": 61.5}, "RPBE against PBEsol": {"on_each_member's_sign": {"agree": 2, "disagree": 0}, "on_each_pair's_order": {"agree": 1, "disagree": 0}, "mean_difference": 0.25, "mean_absolute_difference_as_percent_of_the_mean_size": 6.0, "mean_absolute_difference_in_changes_between_members_as_percent_of_their_mean_size": 23.1}}}]}